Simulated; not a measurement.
{"formula": "TbBiBr6", "space_group": "C2", "property": "relaxed structure and formation energy", "method": {"name": "r²SCAN+rVV10", "program": "Our DFT code, and our DFT code for spin–orbit coupling", "known_error": "On layered crystals in our tests, it missed measured formation enthalpies by 0.08 eV per atom and volumes by 1.9% on average. Its competing phases and elements may have used any of our builds. Put on one zero, their energies agreed within 0.13 meV per atom in nine of ten, but about one magnetic run in fifty ended in another state."}, "notes": ["The values with spin–orbit coupling rest on a further run, with no atom moved. All the others leave it out. In our tests on four compounds of Pb, formation energies lay 0.12 eV per atom below measured enthalpies on average without the coupling, and 0.03 below with it.", "The hull is built from a list of measured and predicted phases of these elements, in the same method. Most of those were relaxed by a learned potential and then loosely by DFT, which in a few left the potential's cell as it was.", "A label such as Br1 counts that element's sites, in the structure's order.", "Through its 6 Br, Tb shares edges with 3 Bi. Through its 6 Br, Bi shares edges with 3 Tb.", "Our list of phases has no other structure of this formula, so none was compared.", "Tb is calculated as trivalent, with its 4f electrons held in the core, so their moment and levels are left out. Its PAW file is pslibrary's, regenerated with an added f projector that was set by agreement with VASP.", "Without spin–orbit coupling, the gap in r²SCAN+rVV10 of a compound of Pb, Bi or Po can be far wider than the real one, as it is in PbTe and Bi₂Te₃.", "With spin–orbit coupling a gap in r²SCAN+rVV10 is usually too narrow, so it needn't be nearer the real one than the gap without."], "structure": {"cell": {"a": 7.132, "b": 12.337, "c": 6.779, "beta": 110.38}, "sites": [["Tb", "2a", 0, 0, 0], ["Bi", "2a", 0, 0.6673, 0], ["Br", "4c", 0.2413, 0.0032, 0.7493], ["Br", "4c", 0.2375, 0.8369, 0.2573], ["Br", "4c", 0.2499, 0.6603, 0.748]], "relaxed_in": "r²SCAN+rVV10", "before_relaxation": {"source": "a calculated one from the Open Quantum Materials Database", "space_group": "C2", "cell": {"a": 7.231, "b": 12.549, "c": 7.073, "beta": 110.61}, "sites": [["Tb", "2a", 0, 0, 0], ["Bi", "2a", 0, 0.6673, 0], ["Br", "4c", 0.2345, 0.0081, 0.754], ["Br", "4c", 0.2354, 0.8372, 0.2453], ["Br", "4c", 0.2451, 0.6555, 0.7538]]}}, "values": {"formation_energy_eV_per_atom": -1.47, "energy_above_hull_meV_per_atom": 7, "band_gap_eV": 3.91, "gap_is_direct": false, "least_direct_gap_eV": 3.96, "density_g_per_cm3": 5.03, "volume_Å3_per_atom": 34.94, "magnetic_order_without_4f_moments": "none", "formation_energy_with_spin_orbit_eV_per_atom": -1.42, "band_gap_with_spin_orbit_eV": 2.77, "least_direct_gap_with_spin_orbit_eV": 2.84, "dimensions_of_bonding": 2, "is_polar": true, "nearest_neighbours_Å": {"Tb–Br": 2.81, "Bi–Br": 2.87}, "neighbours": {"Tb": "6 Br at 2.81 Å [TbBr₆ octahedron]", "Bi": "6 Br at 2.87 Å [BiBr₆ octahedron, angles 86 to 92°]", "Br1": "1 Tb at 2.81 Å and 1 Bi at 2.87 Å", "Br2": "1 Tb at 2.81 Å and 1 Bi at 2.87 Å", "Br3": "1 Tb at 2.81 Å and 1 Bi at 2.87 Å"}, "lowest_mixture_of_other_formulas": [{"formula": "BiBr3", "space_group": "C2/m", "share_of_atoms": 0.5, "formation_energy_eV_per_atom": -0.814, "structure_is_from": "the Materials Project"}, {"formula": "TbBr3", "space_group": "Cmcm", "share_of_atoms": 0.5, "formation_energy_eV_per_atom": -2.14, "structure_is_by_analogy": true}], "energy_above_that_mixture_meV_per_atom": 7}, "notes_on_the_results": {"notes": ["DFT reaches this structure both by itself and after a learned potential has taken the relaxation's first steps. No distortion of lower symmetry was looked for, except any that an order of spins or orbitals brings, so the crystal may be unstable against one.", "The strongest bonds, judged by their lengths, form layers, and the shortest contact between those is Br–Br at 3.89 Å.", "The formation energy is relative to hcp Tb (with weak ferromagnetic 5d moments in r²SCAN+rVV10; another order or stacking of that metal may lie slightly lower), rhombohedral Bi and solid Br₂.", "Formation energies here have false steps from one lanthanide to the next. The energy above the hull mostly cancels these steps. These calculations overstate the lanthanides' contraction. In our r²SCAN tests against measured cells, insulators' volumes were typically 2% too large with Pr or Nd and 1 to 2% too small with Dy to Tm, against 0.5% too large with Y, La or Lu.", "No moments survive from a start with parallel spins.", "The band gap is indirect, from a point near k = (0.21, 0.2, 0.21) to the zone-boundary point k = (0.5, 0.5, −0.5). The least direct gap lies at a point near k = (0.22, 0, 0.24). Here k is in the reciprocal axes of the conventional cell.", "The earlier builds can't add it with PAW files that hold 4f electrons in the core. The two runs' gaps are 2.77 eV with the coupling and 3.91 eV without it, and the gap that is given adds that change to the ground state's own."]}, "run_times": {"relaxation_and_ground_state": ["The learned potential PET-OMat, first guess at the structure, which DFT may not use (8 atoms): 7 s on 4 vCPUs (Intel Xeon).", "Our DFT code, r²SCAN+rVV10 single point, 2 runs (8 atoms, spin-polarised): 17 s (36 k-points) and 19 s (30 k-points) on 4 vCPUs (Intel Xeon).", "Our DFT code, r²SCAN+rVV10 relaxation, 4 runs (8 atoms): from 17 s (36 k-points, 2 steps) to 29 s (30 k-points, 9 steps) on 4 vCPUs (Intel Xeon), summing to 83 s.", "Our DFT code, r²SCAN+rVV10 relaxation (8 atoms, 135 k-points, 2 steps): 14 s on 16 vCPUs (Intel Xeon).", "Our DFT code, r²SCAN+rVV10 single point with band energies, 2 runs (8 atoms, 36 k-points): 6 s (bands at 85 k-points) and 10 s (bands at 64 k-points) on 16 vCPUs.", "Our DFT code, r²SCAN+rVV10 single point with band energies (8 atoms, 36 k-points, bands at 30 k-points): 19 s on 4 vCPUs (Intel Xeon).", "Our DFT code, r²SCAN+rVV10 single point with band energies (8 atoms, 3×3×3 k-mesh, bands at 13 k-points): 33 s on 4 vCPUs (Intel Xeon).", "Our DFT code, r²SCAN+rVV10+SOC single point with band energies (8 atoms, 3×3×3 k-mesh, bands at 13 k-points, with a search for the band edges over many further k-points): 2.0 min on 4 vCPUs (Intel Xeon).", "Together these used 28 vCPU-minutes."]}}